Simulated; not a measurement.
{"material": "amorphous Sb₅₀S₂₇Te₂₃", "family": "infrared chalcogenide glasses", "design": {"base": "Sb", "second": "Te", "second_percent": 23, "third": "S", "third_percent": 27, "fourth": null, "fourth_percent": 0}, "nominal_atomic_percent": {"S": 27.0, "Sb": 50.0, "Te": 23.0}, "method": "A learned potential (a NEP) cooled 6 melts of about 100 atoms (starting temperature 1200 K) at 0.7 to 2.1 K/ps, under 0.3 GPa, and another, PET-MAD, annealed them. r²SCAN+rVV10 then relaxed each glass's atoms and volume at 0 K. The melts were cooled under a load, which was chosen to bring six trial glasses near their measured densities. So fast a quench leaves more disorder than a real glass has, and the composition may really crystallise or unmix. The cells were relaxed in r²SCAN+rVV10 at one k-point, without spin, first by VASP and then more tightly by our DFT code, which moved a cell's atoms by up to 1.10 Å. The density, the neighbours, the spectrum and HSE06's levels are our DFT code's, of the cells as it left them. The moduli, the formation energy and any dielectric constant are VASP's, of the cells as VASP had left them. A cell counts as relaxed if no force is over 0.15 eV/Å. A learned potential proposes how the ions follow a strain or a field, and directions in which it slides are pinned. That can leave one cell's modulus a fifth too high. The moduli are Voigt's averages, an upper bound. Neighbours are counted within 0.4 Å of the sum of their covalent radii but not across four-membered rings, and their means are over the atoms. The mean bond length averages each kind of bond's median. The formation energy is from the elements' crystals and molecules, whose runs had their own cutoff and k-meshes, with no correction. The electrons' responses are plain r²SCAN's. The spectrum is our DFT code's, of independent electrons on a 2×2×2 mesh, with the empty bands raised by HSE06's shift. Tauc's line is fitted where α is 100,000 to 400,000 per cm. The index is at 1550 nm, from that spectrum alone. The index leaves out the defects' absorption, below the Tauc gap or under 0.25 eV in r²SCAN. From that cut up to the foot of the range of Tauc's fit, or to 0.2 eV above the cut if that is higher, ε₂ is capped by a curve of Tauc's form, (1 − cut/E)², which is scaled to meet the spectrum there, so that ε₂ falls to zero with no step. That shape is a choice. The index's standard error holds the cut and the cap still. A nearly gapless cell's index can be a fifth from the others'. In plain r²SCAN the mean gap of the cells is 0.62 eV at Γ, but 0.42 eV on the spectrum's mesh, so a gap at Γ can overstate a cell's band gap.", "check_against_measurements": {"summary": "Against measurements on chalcogenide films and glasses, this method's mean error, and its root-mean-square error in a change, were: density 3% low and 4% (32 cases, and 1 with no value); Young's modulus 14% low and 20% (32 cases); index 7% high and 11% (18 cases); dielectric constant κ 4% high and 24% (8 cases, and 2 with no value); Tauc gap 22% low and 29% (27 cases). Over amorphous materials of all sorts, they were 1% high and 2% for 50 bond lengths, and 1% high and 13% for 53 coordination numbers. Between like materials the Tauc gap did no better than predicting no change. There were too few cases to judge dielectric constant κ. No formation energy or thermal conductivity was compared. The check didn't have the cap on the spectrum, or our DFT code's relaxation, spectra and levels, so the errors with those are untested.", "properties": {"density": {"bar": "met", "least_change_taken_as_resolved": "10%"}, "Young's modulus": {"bar": "missed, with an error in a change of 20%, against a bar of 13% and 44% for predicting no change", "least_change_taken_as_resolved": "22%"}, "refractive index": {"bar": "missed, with an error in a change of 11%, against a bar of 3.5% and 22% for predicting no change", "least_change_taken_as_resolved": "13%"}, "mean bond length": {"bar": "missed, with an error in a change of 2.7% among films, against a bar of 2% and 22% for predicting no change", "least_change_taken_as_resolved": "4%"}, "mean coordination number": {"bar": "missed, with an error in a change of 13% (15% among films), against a bar of 10% and 69% for predicting no change", "least_change_taken_as_resolved": "17%"}}, "failed": {"Tauc gap, between like materials": "an error in a change of 29%, against a bar of 9% and 24% for predicting no change"}}, "density_g_per_cm3": {"mean": 5.245, "standard_error": 0.015, "cells": 6}, "youngs_modulus_gpa": null, "refractive_index": {"mean": 4.326, "standard_error": 0.1, "cells": 6}, "tauc_gap_ev": {"mean": 0.702, "standard_error": 0.066, "cells": 6}, "mean_coordination": {"mean": 2.627, "standard_error": 0.016, "cells": 6}, "mean_bond_length_angstrom": {"mean": 2.729, "standard_error": 0.004, "cells": 6}, "formation_energy_ev_per_atom": {"mean": -0.061, "standard_error": 0.001, "cells": 6}, "reuss_lower_bound_on_youngs_modulus_gpa": null, "neighbours": {"S": {"Sb": {"number": 2.056, "median_distance_angstrom": 2.497}}, "Sb": {"S": {"number": 1.11, "median_distance_angstrom": 2.497}, "Sb": {"number": 1.08, "median_distance_angstrom": 2.928}, "Te": {"number": 0.977, "median_distance_angstrom": 2.884}}, "Te": {"Sb": {"number": 2.123, "median_distance_angstrom": 2.884}}}, "spectrum": {"note": "Near and below the gap it includes the defect states that so fast a quench leaves. There one cell's transition can dominate, and so coarse a mesh can exaggerate it.", "photon_energy_ev": [0.2, 0.7, 1.2, 1.7, 2.2, 2.7, 3.2, 3.7], "epsilon_2": [0.0, 1.822, 6.437, 11.628, 15.708, 17.252, 16.659, 14.856]}, "each_cells_hse06_gap_between_levels_at_gamma_ev": [0.99, 0.468, 0.921, 0.967, 0.953, 0.723], "hse06_shift_of_the_spectrum_ev": 0.274, "each_cells_refractive_index": [4.098, 4.746, 4.364, 4.087, 4.325, 4.306], "notes_on_the_results": {"why_null": "Values of youngs_modulus_gpa and reuss_lower_bound_on_youngs_modulus_gpa that aren't known to be sound are left out.", "remarks": ["2 of the 6 melts showed Bragg peaks at first, and ended amorphous only when cooled again, faster.", "Cell 2 gave no response to a field. As VASP had left it, its gap in r²SCAN is under 0.25 eV, which is too narrow for a finite field.", "Cell 3 gave no response to a field. As VASP had left it, its Born charges missed their sum rule by over 0.1 e an atom, as a stalled run's can, and it is left out.", "Cell 4 gave no response to a field. As VASP had left it, its ε∞ was very uneven or far too large, as a level in the gap can make it, and is left out.", "HSE06's highest filled and lowest empty levels at Γ may be a defect's.", "HSE06's shift is how much further apart it puts the six levels on each side of the gap, on average, than r²SCAN does.", "Tauc's line is fitted to the cells' mean r²SCAN spectrum of independent electrons, raised by HSE06's shift, where α is 100,000 to 400,000 cm⁻¹.", "The cells that have a spectrum have a mean density of 5.245 g/cm³.", "These cells' mean spectrum absorbs at the index's wavelength (α is about 20,000 cm⁻¹, before any cap), so that figure is the real part.", "The index depends on the place and the shape of its cut. With a linear ramp from 0.2 eV below the cut to 0.2 eV above it, in place of the cap, it would be 4.351."]}, "run_times": ["melt and quench on a learned NEP in LAMMPS, and an anneal on PET-MAD-S 1.6, 6 runs (100 atoms): 946 to 1,312 s each on 4 vCPUs (AMD EPYC).", "r²SCAN+rVV10 relaxation in our DFT code, 6 runs (100 atoms): 57 to 284 s each on 8 vCPUs (AMD EPYC).", "r²SCAN optical spectrum and HSE06 levels in our DFT code, 6 runs (100 atoms): 106 to 354 s each on 16 vCPUs (AMD EPYC, Intel Xeon)."]}